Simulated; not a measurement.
{"formula": "Ca6MgGa2", "space_group": "Immm", "property": "relaxed structure and formation energy", "method": {"name": "r²SCAN", "program": "dft", "known_error": "On alloys and other crystals with few anions or none in our tests, it missed measured formation enthalpies by 0.05 eV per atom and volumes by 1.5% on average. Its competing phases and elements may have used any of our builds. Put on one zero, their energies agreed within 0.13 meV per atom in nine of ten, but about one magnetic run in fifty ended in another state."}, "notes": ["The hull is built from a list of measured and predicted phases of these elements, in the same method. Most of those were relaxed by a learned potential and then loosely by DFT, which in a few left the potential's cell as it was.", "The states at the Fermi level are averaged over about 0.1 eV.", "A label such as Ca1 counts that element's sites, in the structure's order.", "The formation energy is relative to fcc Ca, hcp Mg and α-Ga.", "Our list of phases has no other structure of this formula, so none was compared."], "caution": "Some of these results are doubtful; see the notes after them.", "structure": {"cell": {"a": 10.116, "b": 10.189, "c": 11.45}, "sites": [["Ca", "8l", 0, 0.1979, 0.2495], ["Ca", "8m", 0.3231, 0, 0.3386], ["Ca", "8n", 0.2899, 0.1851, 0], ["Mg", "2a", 0, 0, 0], ["Mg", "2c", 0.5, 0.5, 0], ["Ga", "4g", 0, 0.2984, 0], ["Ga", "4j", 0.5, 0, 0.1163]], "relaxed_in": "r²SCAN", "before_relaxation": {"source": "a calculated one from the Alexandria database", "space_group": "Immm", "cell": {"a": 9.987, "b": 10.313, "c": 11.481}, "sites": [["Ca", "8l", 0, 0.1979, 0.2461], ["Ca", "8m", 0.3179, 0, 0.3363], ["Ca", "8n", 0.2879, 0.1856, 0], ["Mg", "2a", 0, 0, 0], ["Mg", "2c", 0.5, 0.5, 0], ["Ga", "4g", 0, 0.3139, 0], ["Ga", "4j", 0.5, 0, 0.1175]]}}, "values": {"formation_energy_eV_per_atom": -0.274, "energy_above_hull_meV_per_atom": 33, "cohesive_energy_eV_per_atom": 2.48, "band_gap_eV": 0.0, "states_at_fermi_level_per_eV_per_atom": 0.58, "unenhanced_sommerfeld_coefficient_mJ_per_K2_per_mol_of_atoms": 1.36, "density_g_per_cm3": 2.27, "volume_Å3_per_atom": 32.78, "magnetic_order": "ferromagnetic", "kind_of_order_is_decided_in_this_method": true, "net_moment_μB_per_formula_unit": 1.01, "dimensions_of_bonding": 3, "is_polar": false, "nearest_neighbours_Å": {"Ga–Ga": 2.66, "Ca–Ga": 3.04, "Mg–Ga": 3.04, "Ca–Mg": 3.49}, "neighbours": {"Ca1": "2 Ga at 3.04 and 3.44 Å, 2 Mg at 3.50 and 3.51 Å and 9 Ca at 3.70 to 4.10 Å", "Ca2": "3 Ga (1 at 3.11 and 2 at 3.29 Å), 8 Ca at 3.58 to 3.97 Å and 1 Mg at 3.75 Å", "Ca3": "3 Ga (2 at 3.14 and 1 at 3.15 Å), 2 Mg at 3.49 and 3.85 Å and 5 Ca (2 at 3.76, 1 at 3.77 and 2 at 3.88 Å)", "Mg1": "2 Ga at 3.04 Å (180° apart) and 8 Ca (4 at 3.49 and 4 at 3.50 Å)", "Mg2": "12 Ca (4 at 3.51, 4 at 3.75 and 4 at 3.85 Å) [icosahedron]", "Ga1": "8 Ca (2 at 3.04, 2 at 3.15 and 4 at 3.29 Å) and 1 Mg at 3.04 Å", "Ga2": "1 Ga at 2.66 Å and 8 Ca (2 at 3.11, 4 at 3.14 and 2 at 3.44 Å)"}, "lowest_mixture_of_other_formulas": [{"formula": "Ca28Ga11", "space_group": "Imm2", "share_of_atoms": 0.788, "formation_energy_eV_per_atom": -0.362, "structure_is_from": "the Materials Project"}, {"formula": "CaMg2", "space_group": "P6_3/mmc", "share_of_atoms": 0.167, "formation_energy_eV_per_atom": -0.131, "structure_is_from": "the Materials Project"}, {"formula": "Ca", "share_of_atoms": 0.045}], "energy_above_that_mixture_meV_per_atom": 33}, "notes_on_the_results": {"notes": ["DFT reaches this structure both by itself and after a learned potential has taken the relaxation's first steps. No distortion of lower symmetry was looked for, except any that an order of spins or orbitals brings, so the crystal may be unstable against one.", "The relaxed crystal is itself among the listed phases, one from Alexandria.", "DFT often gives a metal weak moments that the real one lacks, so this one's may not be real."]}, "run_times": {"relaxation_and_ground_state": ["The learned potential PET-MAD, first guess at the structure, which DFT may not use (18 atoms): 33 s on 4 vCPUs (AMD EPYC).", "r²SCAN single point, 3 runs (18 atoms): from 19 s (72 k-points, light settings) to 35 s (16 k-points, spin-polarised) on 4 vCPUs (AMD EPYC), summing to 89 s.", "r²SCAN single point, 7 runs: from 15 s (18 atoms, 192 k-points) to 2.1 min (36 atoms, 32 k-points, spin-polarised, light settings) on 16 vCPUs (AMD EPYC), summing to 5.2 min.", "r²SCAN relaxation, 3 runs (18 atoms): from 24 s (3×3×3 k-mesh, spin-polarised, 4 steps) to 44 s (72 k-points, 4 steps) on 16 vCPUs, summing to 1.7 min.", "r²SCAN single point with band energies (18 atoms, 192 k-points, bands at 92 k-points, spin-polarised): 80 s on 16 vCPUs (AMD EPYC).", "Together these used 2.3 vCPU-hours."]}}